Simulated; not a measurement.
{"material": "Al0.83Sc0.17N with Lu on 12.5% of the cation sites, stress-free", "series": ["Wurtzites with 6 Lu on cation sites, in a cell of 48 formula units, stress-free: the host changes", "Al0.83Sc0.17N with 6 X on cation sites, in a cell of 48 formula units, stress-free: the element X changes", "Al0.83Sc0.17N with n Lu on cation sites, in a cell of 48 formula units, stress-free: the number n changes"], "method": "Plane-wave PAW DFT in our DFT code, with static nuclei, in a neutral periodic cell of 48 formula units, Al34Sc8Lu6N48. Structures were searched with the learned potential PET-MAD, which also proposed the steps, and relaxed on r²SCAN+rVV10's forces at the k-point (¼, ¼, ¼). Values in r²SCAN, PBEsol and LDA are each relaxed again in that functional, on its own lattice, and HSE06's are single points on the r²SCAN+rVV10 structures. Energies, gaps and charges are taken on four k-points that include Γ, after a search for lower electronic states, which also tries spin in the main method, and in the others if the gap is narrow. A gap is between the last filled and the first empty level there, a defect's included. The smooth cutoff is centred at 570 eV, or 510 eV in HSE06. The cell's size and c/a are free, and it keeps its hexagonal or cubic shape. The cations are in one fixed quasi-random arrangement. Coordinations are Hoppe's effective ones, with their weighted bond lengths. The layered structure is the wurtzite's own cell, relaxed with each column's mean buckling held at zero, so it needn't be a minimum. Rock salt and zinc blende have a quasi-random arrangement of their own. Two cells' levels are lined up by the mean electrostatic potential at their N atoms. There is no vibrational, surface or interface energy.", "known_errors": ["The checks against measurements give mean differences, for r²SCAN+rVV10 unless another method is named. Our marks were set beforehand. A value's is in brackets, and changes between compositions or stresses have to be within 50% of their size, with 80% going the right way.", "The lattice constant a, against AlScN and GaScN films: 0.8% off on 13 values (mark 1%); the changes are 31% off; 9 of 9 go the right way. This met our marks.", "The ratio c/a, against AlScN, AlBN, GaScN and ZnMgO films: 0.9% off on 20 values (mark 1.5%); the changes are 33% off; 12 of 12 go the right way. This met our marks.", "The HSE06 gap, against AlScN, AlBN, AlYN and ZnMgO films: 12% off on 13 values (mark 10%); the changes are 39% off; 7 of 8 go the right way. This missed our marks.", "The dopant's share past which rock salt is lower than wurtzite, against where it first appears in films: 33% off on 4 values (mark 25%). This missed our marks. It's 49% against 35 to 40% in AlScN, 37% against 58% in ZnMgO, and 19% against 30% in AlCrN.", "Other dopants weren't checked, nor the effects of vacancies or strain.", "VASP's r²SCAN+rVV10 differs by 1% on 7 energies (of 339 meV per formula unit on average).", "In undoped crystals, on 33 energies (of 350 meV per formula unit on average), the differences from the RPA are 3% for r²SCAN+rVV10, 5% for r²SCAN, 9% for PBEsol, 6% for LDA and 4% for HSE06.", "A doped cell's stress-free phases are searched twice, the second time harder. So a lower form may remain.", "Another quasi-random arrangement of the dopants changed 36 energies between phases by 5% on average, and 27 meV per formula unit at most."], "energy_over_the_wurtzite_phase_meV_per_formula_unit": {"layered hexagonal (held flat)": {"r²SCAN+rVV10": 123.4, "r²SCAN": 133.9, "PBEsol": 86.3, "LDA": 79.2, "HSE06": 124.1, "methods_agree_on_the_sign": "yes"}, "rock salt": {"r²SCAN+rVV10": 194.5, "r²SCAN": 240.0, "PBEsol": 114.4, "LDA": 96.6, "HSE06": 206.9, "methods_agree_on_the_sign": "yes"}, "zinc blende": {"r²SCAN+rVV10": 102.2, "r²SCAN": 101.1, "PBEsol": 95.6, "LDA": 98.5, "HSE06": 106.8, "methods_agree_on_the_sign": "yes"}}, "lowest_of_these": {"r²SCAN+rVV10": "wurtzite", "r²SCAN": "wurtzite", "PBEsol": "wurtzite", "LDA": "wurtzite", "HSE06": "wurtzite"}, "changes": {"from": "AlN with Sc on 16.7% of the cation sites, stress-free", "the layered hexagonal (held flat) phase's energy over the wurtzite phase's, in meV per formula unit": {"r²SCAN+rVV10": -19.3, "r²SCAN": -19.4, "PBEsol": -19.0, "LDA": -18.8, "HSE06": -16.5, "methods_agree_on_the_sign": "yes"}, "the rock salt phase's energy over the wurtzite phase's, in meV per formula unit": {"r²SCAN+rVV10": -11.9, "r²SCAN": -10.1, "PBEsol": -4.0, "LDA": -3.0, "HSE06": 2.6, "methods_agree_on_the_sign": "no"}, "the zinc blende phase's energy over the wurtzite phase's, in meV per formula unit": {"r²SCAN+rVV10": 26.1, "r²SCAN": 25.3, "PBEsol": 24.9, "LDA": 25.9, "HSE06": 26.5, "methods_agree_on_the_sign": "yes"}, "the wurtzite phase's gap, in eV": {"r²SCAN+rVV10": -0.38, "r²SCAN": -0.37, "PBEsol": -0.38, "LDA": -0.34, "HSE06": -0.46, "methods_agree_on_the_sign": "yes"}, "the wurtzite phase's last filled and first empty levels, in eV": {"HSE06": [0.07, -0.4]}}, "phases": {"wurtzite": {"search": "PET-MAD relaxed 51 starts, of which 51 kept this phase, and r²SCAN+rVV10 refined 2.", "r²SCAN+rVV10": {"a_A": 3.264, "c_A": 5.027, "c_over_a": 1.54, "mean_u": 0.3931, "least_and_most_buckling_of_a_column_A": [0.32, 0.64], "volume_per_cation_site_A3": 23.19, "by_element": {"Al": {"coordination": 4.0, "bond_A": 1.908, "bader_charge_e": 2.49}, "Lu": {"coordination": 4.1, "bond_A": 2.152, "bader_charge_e": 1.92}, "Sc": {"coordination": 3.9, "bond_A": 2.078, "bader_charge_e": 1.89}, "N": {"coordination": 3.7, "bond_A": 1.944, "bader_charge_e": -2.32}}}, "r²SCAN": {"a_A": 3.267, "c_A": 5.043}, "PBEsol": {"a_A": 3.27, "c_A": 5.016}, "LDA": {"a_A": 3.246, "c_A": 4.966}, "gap_eV": {"r²SCAN+rVV10": 3.88, "r²SCAN": 3.91, "PBEsol": 3.36, "LDA": 3.39, "HSE06": 4.7}}, "layered hexagonal (held flat)": {"r²SCAN+rVV10": {"a_A": 3.433, "c_A": 4.319, "c_over_a": 1.258, "mean_u": 0.5, "least_and_most_buckling_of_a_column_A": [0.0, 0.0], "volume_per_cation_site_A3": 22.05, "by_element": {"Al": {"coordination": 4.5, "bond_A": 1.974, "bader_charge_e": 2.51}, "Lu": {"coordination": 4.9, "bond_A": 2.179, "bader_charge_e": 1.92}, "Sc": {"coordination": 4.8, "bond_A": 2.111, "bader_charge_e": 1.88}, "N": {"coordination": 4.4, "bond_A": 2.011, "bader_charge_e": -2.33}}}, "r²SCAN": {"a_A": 3.438, "c_A": 4.327}, "PBEsol": {"a_A": 3.441, "c_A": 4.307}, "LDA": {"a_A": 3.414, "c_A": 4.266}, "gap_eV": {"r²SCAN+rVV10": 2.12, "r²SCAN": 2.14, "PBEsol": 1.7, "LDA": 1.64, "HSE06": 2.98}, "last_filled_and_first_empty_levels'_shifts_from_the_wurtzite_phase_eV": {"HSE06": [1.34, -0.38]}}, "rock salt": {"search": "PET-MAD relaxed 51 starts, of which 51 kept this phase, and r²SCAN+rVV10 refined 3.", "r²SCAN+rVV10": {"a_A": 4.236, "volume_per_cation_site_A3": 19.01, "by_element": {"Al": {"coordination": 5.7, "bond_A": 2.065, "bader_charge_e": 2.52}, "Sc": {"coordination": 5.9, "bond_A": 2.172, "bader_charge_e": 1.89}, "Lu": {"coordination": 5.9, "bond_A": 2.225, "bader_charge_e": 1.94}, "N": {"coordination": 5.6, "bond_A": 2.095, "bader_charge_e": -2.34}}}, "r²SCAN": {"a_A": 4.243}, "PBEsol": {"a_A": 4.236}, "LDA": {"a_A": 4.2}, "gap_eV": {"r²SCAN+rVV10": 1.53, "r²SCAN": 1.57, "PBEsol": 1.07, "LDA": 0.97, "HSE06": 2.4}, "last_filled_and_first_empty_levels'_shifts_from_the_wurtzite_phase_eV": {"HSE06": [1.32, -0.98]}}, "zinc blende": {"search": "PET-MAD relaxed 51 starts, of which 51 kept this phase, and r²SCAN+rVV10 refined 2.", "r²SCAN+rVV10": {"a_A": 4.539, "volume_per_cation_site_A3": 23.38, "by_element": {"Al": {"coordination": 4.0, "bond_A": 1.913, "bader_charge_e": 2.48}, "Sc": {"coordination": 4.0, "bond_A": 2.071, "bader_charge_e": 1.86}, "Lu": {"coordination": 4.0, "bond_A": 2.145, "bader_charge_e": 1.9}, "N": {"coordination": 3.8, "bond_A": 1.948, "bader_charge_e": -2.31}}}, "r²SCAN": {"a_A": 4.546}, "PBEsol": {"a_A": 4.542}, "LDA": {"a_A": 4.504}, "gap_eV": {"r²SCAN+rVV10": 3.29, "r²SCAN": 3.32, "PBEsol": 2.8, "LDA": 2.8, "HSE06": 4.06}, "last_filled_and_first_empty_levels'_shifts_from_the_wurtzite_phase_eV": {"HSE06": [-0.04, -0.68]}}}, "r²SCAN+rVV10_structure_of_the_wurtzite_phase": {"cell_A": [[9.793, 0.0, 0.0], [0.0, 11.308, 0.0], [0.0, 0.0, 10.053]], "fractional_positions": {"Al": "0.0049 0.9999 0.0031; 0.1673 0.2437 0.0089; 0.9952 0.1595 0.2477; 0.1665 0.4087 0.2483; 0.9922 0.0015 0.5011; 0.0002 0.1543 0.7561; 0.0061 0.4937 0.0070; 0.1685 0.7575 0.9975; 0.1626 0.9259 0.2506; 0.0039 0.5081 0.5036; 0.1596 0.7589 0.5071; 0.9988 0.6762 0.7616; 0.1630 0.9215 0.7531; 0.3285 0.9980 0.0047; 0.4957 0.2476 0.0014; 0.3407 0.1646 0.2459; 0.5033 0.4037 0.2576; 0.5079 0.2393 0.5007; 0.3339 0.1537 0.7576; 0.3311 0.4942 0.0171; 0.4944 0.7598 0.0001; 0.5049 0.9246 0.2517; 0.5028 0.7553 0.5044; 0.4992 0.9199 0.7516; 0.8383 0.2450 0.0010; 0.6659 0.1638 0.2521; 0.6705 0.0035 0.5035; 0.8304 0.2381 0.5032; 0.6673 0.1601 0.7499; 0.8344 0.7614 0.9991; 0.8313 0.9298 0.2508; 0.6624 0.4990 0.5069; 0.6668 0.6812 0.7594; 0.8382 0.9196 0.7555", "Lu": "0.1668 0.2422 0.4891; 0.1697 0.4129 0.7555; 0.0029 0.6716 0.2348; 0.8386 0.4126 0.7322; 0.6636 0.4976 0.9863; 0.8270 0.7521 0.5023", "Sc": "0.3371 0.9921 0.4916; 0.4952 0.4074 0.7370; 0.3334 0.6785 0.2416; 0.3364 0.5081 0.4769; 0.3346 0.6746 0.7451; 0.6654 0.0026 0.9918; 0.8339 0.4059 0.2562; 0.6586 0.6701 0.2397", "N": "0.0002 0.0015 0.1910; 0.1671 0.2415 0.2035; 0.9810 0.1573 0.4342; 0.1535 0.4244 0.4384; 0.9992 0.9968 0.6927; 0.1671 0.2265 0.7043; 0.0029 0.1626 0.9477; 0.1703 0.4119 0.9705; 0.0089 0.4861 0.1920; 0.1731 0.7745 0.1812; 0.0128 0.6654 0.4479; 0.1472 0.9170 0.4395; 0.0074 0.5237 0.6906; 0.1522 0.7628 0.6988; 0.0011 0.6661 0.9578; 0.1662 0.9203 0.9431; 0.3339 0.0019 0.1993; 0.5033 0.2454 0.1916; 0.3560 0.1637 0.4308; 0.5151 0.4017 0.4515; 0.3319 0.9939 0.6999; 0.4989 0.2258 0.6894; 0.3323 0.1614 0.9509; 0.4746 0.4055 0.9440; 0.3375 0.4869 0.2128; 0.4978 0.7716 0.1849; 0.3304 0.6946 0.4555; 0.5216 0.9122 0.4410; 0.3368 0.5060 0.6794; 0.5142 0.7630 0.6930; 0.3327 0.6623 0.9627; 0.4831 0.9163 0.9395; 0.6647 0.0056 0.1976; 0.8317 0.2326 0.1897; 0.6685 0.1645 0.4432; 0.8337 0.4148 0.4744; 0.6686 0.9967 0.7018; 0.8358 0.2231 0.6895; 0.6661 0.1823 0.9379; 0.8549 0.4059 0.9507; 0.6563 0.4893 0.1993; 0.8248 0.7722 0.1904; 0.6440 0.6544 0.4459; 0.8306 0.9332 0.4401; 0.6595 0.5192 0.7048; 0.8343 0.7557 0.7173; 0.6642 0.6892 0.9505; 0.8490 0.9196 0.9425"}}, "run_times": ["one phase's search with PET-MAD, and its r²SCAN+rVV10 relaxations in our DFT code (96 atoms): 166 s on 4 vCPUs (AMD EPYC).", "one phase's search with PET-MAD, and its r²SCAN+rVV10 relaxations in our DFT code, 5 runs (96 atoms): 119 to 290 s each on 8 vCPUs (AMD EPYC).", "one route's r²SCAN+rVV10 relaxations and elastic bands in our DFT code, with starts and steps from PET-MAD (96 atoms): 818 s on 8 vCPUs (AMD EPYC).", "r²SCAN+rVV10 single points in our DFT code, with a search for lower electronic states and Bader charges (96 atoms): 492 s on 16 vCPUs (AMD EPYC).", "the phases, bands and saddle relaxed again in r²SCAN, in our DFT code, with steps from PET-MAD (96 atoms): 627 s on 8 vCPUs (AMD EPYC).", "r²SCAN single points in our DFT code, with a search for lower electronic states (96 atoms): 222 s on 16 vCPUs (AMD EPYC).", "the phases, bands and saddle relaxed again in PBEsol, in our DFT code, with steps from PET-MAD (96 atoms): 358 s on 8 vCPUs (AMD EPYC).", "PBEsol single points in our DFT code, with a search for lower electronic states (96 atoms): 53 s on 16 vCPUs (AMD EPYC).", "the phases, bands and saddle relaxed again in LDA, in our DFT code, with steps from PET-MAD (96 atoms): 404 s on 8 vCPUs (AMD EPYC).", "LDA single points in our DFT code, with a search for lower electronic states (96 atoms): 57 s on 16 vCPUs (AMD EPYC).", "HSE06 single points in our DFT code, with a search for lower electronic states (96 atoms): 50 s on one H200."]}